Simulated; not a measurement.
{"formula": "SrMgV(PO4)2", "space_group": "P-1", "property": "altermagnetism and spin splitting", "method": {"name": "r²SCAN+U (U = 1 eV on V)", "program": "dft", "known_error": "Its classing of a given order agreed with a second analysis for all 137 antiferromagnets in our tests, so it is as sure as the calculated order and structure."}, "notes": ["The remaining notes are on the crystal's structure and ground state.", "In our tests on oxides, the gap in r²SCAN with a U missed measured ones by 0.5 eV on average, and was about as often too wide as too narrow.", "r²SCAN+U can choose the wrong magnetic order, or give one to a crystal that really has none."], "structure": {"cell": {"a": 5.507, "b": 6.86, "c": 9.312, "alpha": 111.23, "beta": 101.26, "gamma": 97.72}, "sites": [["Sr", "2i", 0.2585, 0.2999, 0.053], ["Mg", "2i", 0.0037, 0.1062, 0.3403], ["V", "2i", 0.3591, 0.6426, 0.4393], ["P", "2i", 0.1556, 0.4753, 0.6992], ["P", "2i", 0.385, 0.9236, 0.237], ["O", "2i", 0.0023, 0.2491, 0.5732], ["O", "2i", 0.0395, 0.3778, 0.3007], ["O", "2i", 0.1644, 0.9527, 0.1205], ["O", "2i", 0.2532, 0.4892, 0.8664], ["O", "2i", 0.3326, 0.6955, 0.2299], ["O", "2i", 0.3547, 0.0237, 0.7946], ["O", "2i", 0.3691, 0.0845, 0.4011], ["O", "2i", 0.3791, 0.5518, 0.6394]], "relaxed_in": "r²SCAN+U (U = 1 eV on V)", "starting_structure": "a calculated one from the Materials Project"}, "values": {"is_altermagnet": false, "largest_spin_moment_within_a_sphere_μB": 2.21}, "ground_state": {"method": "r²SCAN+U", "program": "dft", "energy_above_hull_meV_per_atom": 18, "magnetic_order": "antiferromagnetic"}, "notes_on_the_results": {"notes": ["In the calculated order, spins are opposed in all of the V–V pairs at 3.04 Å. The real crystal's pattern can be another.", "It isn't an altermagnet, since a translation takes one spin's atoms to the other's, which makes the two spins' bands the same at every k-point. None of the orders that were searched is one."]}}